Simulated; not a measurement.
{"formula": "Ba2Cu4Te4O11Cl4", "space_group": "P-1", "property": "magnetic ground state among collinear orders", "method": {"name": "r²SCAN+U (U = 3 eV on Cu)", "program": "dft", "known_error": "It can choose the wrong order, or give one to a crystal that really has none, and on three antiferromagnets of divalent Cu in our tests, r²SCAN with a U made the strongest coupling 1.3 to 1.9 times the measured one. Its competing phases and elements may have used any of our builds. Put on one zero, their energies agreed within 0.13 meV per atom in nine of ten, but about one magnetic run in fifty ended in another state."}, "notes": ["The moments are spins alone, and a site's is that within a sphere whose radius is about 0.4 of its atom's shortest bond.", "A label such as Cu1 counts that element's sites, in the structure's order.", "The values with spin–orbit coupling rest on a further run, with no atom moved and the spins started along c. All the others leave it out.", "In our tests on ten oxides and oxychlorides of divalent Cu, the gap in r²SCAN with a U missed measured ones by 0.4 eV on average, and was from 1.0 too narrow to 0.4 too wide."], "caution": "Some of these results are doubtful; see the notes after them.", "values": {"magnetic_order": "ferrimagnetic", "kind_of_order_is_decided_in_this_method": true, "net_moment_μB_per_formula_unit": 0.0, "site_moments_μB": {"Cu1": 0.71, "Cu4": -0.71, "O1": 0.06, "O2": -0.06, "O4": 0.06, "O6": 0.06, "O7": -0.06, "O9": -0.06, "O10": 0.06, "O11": -0.06}, "with_spin_orbit": {"sizes_of_spin_moments_μB": {"Cu": {"from": 0.0, "to": 0.71}}}, "without_it_on_the_same_k_points": {"sizes_of_spin_moments_μB": {"Cu": {"from": 0.0, "to": 0.71}}}, "list_of_orders": [{"order": "spins opposed in all of the Cu1–Cu4 pairs at 5.41 Å, none of the Cu1–Cu1 pairs at 5.94 Å, half of the Cu1–Cu4 pairs at 5.97 Å and all at 7.91 Å", "energy_meV_per_magnetic_atom": -10.3}, {"order": "spins opposed in all of the Cu1–Cu4 pairs at 5.41 Å, all of the Cu1–Cu1 pairs at 5.94 Å, half of the Cu1–Cu4 pairs at 5.97 Å and all at 7.91 Å", "energy_meV_per_magnetic_atom": -10.3}, {"order": "spins opposed in all of the Cu1–Cu4 pairs at 5.41 Å, none of the Cu1–Cu1 pairs at 5.94 Å, half of the Cu1–Cu4 pairs at 5.97 Å and none at 7.91 Å", "energy_meV_per_magnetic_atom": -10.3}, {"order": "the ground state's order (spins opposed in all of the Cu1–Cu4 pairs at 5.41 Å, none of the Cu1–Cu1 pairs at 5.94 Å, all of the Cu1–Cu4 pairs at 5.97 Å and all at 7.91 Å)", "energy_meV_per_magnetic_atom": -9.8}, {"order": "parallel spins", "energy_meV_per_magnetic_atom": 0}]}, "structure": {"cell": {"a": 9.266, "b": 9.275, "c": 12.224, "alpha": 110.77, "beta": 98.38, "gamma": 108.34}, "sites": [["Ba", "2i", 0.0187, 0.2798, 0.0501], ["Ba", "2i", 0.4788, 0.216, 0.942], ["Cu", "2i", 0.1868, 0.4004, 0.8287], ["Cu", "2i", 0.2303, 0.1004, 0.5149], ["Cu", "2i", 0.3072, 0.4375, 0.4816], ["Cu", "2i", 0.3155, 0.1019, 0.172], ["Te", "2i", 0.0256, 0.9755, 0.7425], ["Te", "2i", 0.219, 0.7792, 0.2594], ["Te", "2i", 0.2706, 0.7464, 0.7621], ["Te", "2i", 0.4482, 0.5239, 0.2355], ["Cl", "2i", 0.1298, 0.4579, 0.3432], ["Cl", "2i", 0.1563, 0.3189, 0.5895], ["Cl", "2i", 0.3708, 0.0425, 0.6443], ["Cl", "2i", 0.4672, 0.294, 0.4101], ["O", "2i", 0.0217, 0.6188, 0.1477], ["O", "2i", 0.0885, 0.055, 0.1467], ["O", "2i", 0.1259, 0.9474, 0.3345], ["O", "2i", 0.1654, 0.1963, 0.8503], ["O", "2i", 0.1942, 0.9088, 0.8473], ["O", "2i", 0.2285, 0.6361, 0.8634], ["O", "2i", 0.2781, 0.8725, 0.1509], ["O", "2i", 0.3079, 0.5879, 0.1518], ["O", "2i", 0.3301, 0.2946, 0.1342], ["O", "2i", 0.4161, 0.4527, 0.8628], ["O", "2i", 0.4798, 0.885, 0.8607]], "relaxed_in": "r²SCAN+U (U = 3 eV on Cu)", "starting_structure": "a calculated one from the Materials Project"}, "ground_state": {"method": "r²SCAN+U", "program": "dft", "energy_above_hull_meV_per_atom": 0}, "notes_on_the_results": {"notes": ["By their coarse meshes of k-points, the list's energies can be several meV off.", "Its opposed Cu moments are equal, as in an antiferromagnet, and it counts as ferrimagnetic only because no symmetry relates their sites. Spins are opposed in all of the Cu1–Cu4 pairs at 5.41 Å and in all at 5.45 Å.", "No state is clearly lower than this one, of those found from 35 collinear starts. The list's distances and energies, per magnetic atom, are from rougher runs with fewer k-points, on the structure relaxed from parallel spins. With the full k-points, and relaxed only where that promised a gain, this state lies 9.9 meV per magnetic atom below parallel spins. Relaxing this order promised next to no gain, so its structure is the one to which the parallel start relaxed. The list leaves out further states, from −10.3 up. The atoms that count as magnetic here are half of the Cu.", "The electrons with a U may settle in several states, and this is the lowest that a search found in this cell."]}}